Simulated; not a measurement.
{"formula": "Ni9IrGe2", "space_group": "P4/mmm", "property": "magnetocrystalline anisotropy and orbital moments", "method": {"name": "r²SCAN with spin–orbit coupling, in the projected form, by second variation, summed by tetrahedra, without the spins' canting", "program": "dft", "known_error": "On 20 ferromagnetic metals in our tests, given their measured structures and orders, it had the measured easy direction for 16 and the anisotropy constant within a factor of two for 10, but another order can reverse its sign. r²SCAN has no unique form for spins that can tilt. On 60 random magnets with small cells, in the DFT code but with smearing, older PAW data and coarser k-meshes, the spin–orbit part in its multicollinear form, which we trust less, differed from the projected form's by a median of 21%, and had the other sign for 6."}, "notes": ["With so heavy an element, second variation can be a third off a self-consistent result.", "The anisotropy is for 0 K, and includes the dipolar energy. We haven't tested the orbital moments against measurements.", "An element's sites are numbered as they come in the structure.", "The remaining notes are on the crystal's structure and ground state.", "The magnetic orders were compared without spin–orbit coupling, which is strong on Ir, and can change which is lowest.", "r²SCAN can give a metal moments that are too large, or that the real one lacks, and can choose the wrong order."], "values": {"anisotropy_constant_MJ_per_m3": -4.4, "anisotropy_energy_meV_per_magnetic_atom": -0.62, "easy_plane_at_right_angles_to": "c", "direction_is_clear_of_the_k_point_error": true, "field_that_turns_it_out_of_the_plane_T": 29, "spin_magnetisation_T": 0.38, "orbital_moments_μB": {"spins along c": {"Ni1": 0.057, "Ni2": -0.001, "Ni3": 0.009, "Ni4": 0.043, "Ir": 0.128}, "spins along a": {"Ni1": 0.052, "Ni2": 0.003, "Ni3": 0.032, "Ni4": 0.024, "Ir": 0.198}}}, "structure": {"cell": {"a": 3.562, "c": 10.648}, "sites": [["Ni", "1a", 0, 0, 0], ["Ni", "2e", 0, 0.5, 0.5], ["Ni", "2g", 0, 0, 0.3355], ["Ni", "4i", 0, 0.5, 0.1698], ["Ir", "1c", 0.5, 0.5, 0], ["Ge", "2h", 0.5, 0.5, 0.3361]], "relaxed_in": "r²SCAN", "starting_structure": "a calculated one from the Alexandria database"}, "ground_state": {"method": "r²SCAN", "program": "dft", "energy_above_hull_meV_per_atom": 43, "magnetic_order": "ferromagnetic"}, "notes_on_the_results": {"notes": ["Spin–orbit coupling is added to the collinear state by second variation. In r²SCAN the spin moments within atomic spheres are Ni1 0.68, Ni2 0.06, Ni3 0.36, Ni4 0.61, Ir 0.80 μB. The magnetic atoms are taken to be those of Ni1, Ni4 and Ir.", "The spins lie in the plane at right angles to c. Along c they cost 0.62 meV per magnetic atom more, so K = −4.40 MJ/m³, to within about 0.26 from the k-points and how they are summed. Within the plane, a is easier than [110] by 0.08 meV per magnetic atom.", "In meV per magnetic atom, the energy along a less that along c is made of −0.54 from spin–orbit coupling in second variation with smearing, −0.07 from removing the smearing and +0.00 from the dipolar fields between the atoms (without a sample's shape). Half the change in each element's spin–orbit energy is Ni +0.11, Ir −0.48, Ge +0.00. That splits what two elements cause together equally between them, and would add up to the first part if second order were exact.", "Orbital moments are means over a site's atoms, projected on orthogonalised (Löwdin) atomic orbitals, in second variation, and positive where parallel to the atom's spin.", "As a magnet it has no easy axis, and so no magnetic hardness.", "The dipolar part is summed over the spin density of the run without spin–orbit coupling. It leaves out each atom's field on itself, taking an atom to be all the points that lie nearest to it.", "In its projected form, r²SCAN sees the spin density only along the direction that is being tested, so a tilt of the spins away from that direction has no exchange field. Symmetry lets the spins cant when they lie along some of these directions. The projected form leaves out the energy of that canting, which can exceed the whole anisotropy, and reverse its sign.", "The finest k-mesh has 7,776 points. The directions' energies are summed on it by tetrahedra, which have no smearing but converge more slowly with the k-mesh. The density, the spin and orbital moments and the elements' shares have a Gaussian smearing of 0.1 eV. The PAW data and the cutoff, of 627 eV, are the defaults of the DFT code."]}, "run_times": {"this_property": ["r²SCAN single point (12 atoms, 288 k-points, spin-polarised): 77 s on 4 vCPUs (Intel Xeon).", "NumPy and SciPy, dipolar sum over the spin density: 8 s on 4 vCPUs (Intel Xeon).", "r²SCAN single point with force-theorem magnetic anisotropy, continued from the converged state, 2 runs (12 atoms, 288 k-points, spin-polarised): 5.0 min (2,304-point k-mesh for the non-self-consistent bands) and 35 min (7,776-point k-mesh for the non-self-consistent bands) on 4 vCPUs (Intel Xeon).", "Together these used 2.7 vCPU-hours."]}}